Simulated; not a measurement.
{"formula": "RuSi4P4", "space_group": "P1", "property": "elastic stiffness", "method": {"name": "r²SCAN, from the stresses under strains of about 1% with the atoms relaxed, at 0 K", "program": "dft", "known_error": "In our tests of r²SCAN on semiconductors and insulators without moments, the bulk modulus was typically 6% from the measured one (167 crystals), and the shear modulus 4%, mostly too high (57)."}, "notes": ["The constants are the independent ones, in Voigt's notation, with x along a and y in the plane of a and b.", "The first three moduli are a polycrystal's, as Hill's means of Reuss's and Voigt's bounds, and they give the sound speeds and the Debye temperature. The hydrostatic bulk modulus is a single crystal's, in the limit of zero pressure. The minimum conductivity is Cahill's estimate of what vibrations alone would carry in the same solid fully disordered, at high temperature, and isn't the crystal's.", "An elastically stable crystal can still have unstable vibrations.", "The remaining notes are on the crystal's structure and ground state.", "The gap in r²SCAN is typically 20 to 30% too narrow, by our tests."], "values": {"bulk_modulus_GPa": 129, "shear_modulus_GPa": 96.1, "young_modulus_GPa": 231, "poisson_ratio": 0.2, "elastically_stable": true, "elastic_constants_GPa": {"C11": 223, "C12": 68.8, "C13": 90.1, "C22": 270, "C23": 51.6, "C33": 244, "C44": 92.7, "C55": 125, "C66": 111, "C14": -7.3, "C15": 6.8, "C16": 9.3, "C24": 31.7, "C25": -17.6, "C26": -13.8, "C34": -13.6, "C35": 18.3, "C36": 6.3, "C45": 12.1, "C46": -15.4, "C56": -3.5}, "density_g_per_cm3": 3.7, "hydrostatic_bulk_modulus_GPa": 128, "bulk_modulus_bounds_GPa": [128, 129], "shear_modulus_bounds_GPa": [91.5, 101], "universal_anisotropy_index": 0.51, "bulk_over_shear_modulus": 1.34, "young_moduli_along_x_y_z_GPa": [178, 225, 200], "linear_compressibilities_along_x_y_z_per_TPa": [2.66, 2.56, 2.57], "longitudinal_sound_speed_km_per_s": 8.33, "transverse_sound_speed_km_per_s": 5.1, "mean_sound_speed_km_per_s": 5.63, "debye_temperature_K": 654, "minimum_lattice_thermal_conductivity_W_per_m_K": 1.6}, "structure": {"cell": {"a": 4.952, "b": 5.652, "c": 6.18, "alpha": 85.5, "beta": 68.25, "gamma": 70.65}, "sites": [["Ru", "1a", 0, 0, 0], ["Si", "1a", 0.2373, 0.3456, 0.4334], ["Si", "1a", 0.3598, 0.5967, 0.8813], ["Si", "1a", 0.6712, 0.777, 0.2267], ["Si", "1a", 0.8451, 0.974, 0.6901], ["P", "1a", 0.1609, 0.0181, 0.3198], ["P", "1a", 0.3424, 0.2296, 0.7593], ["P", "1a", 0.6209, 0.4132, 0.1237], ["P", "1a", 0.7676, 0.6446, 0.5643]], "relaxed_in": "r²SCAN", "starting_structure": "a calculated one from the Materials Project"}, "ground_state": {"method": "r²SCAN", "program": "dft", "energy_above_hull_meV_per_atom": 0, "magnetic_order": "none"}, "run_times": {"this_property": ["r²SCAN relaxation in a fixed cell for the elastic constants, 12 runs (9 atoms, 144 k-points): from 13 s (4 steps) to 35 s (5 steps) on 16 vCPUs, summing to 5.2 min."]}}